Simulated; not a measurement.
{"formula": "Hf3Se2", "space_group": "I4/mmm", "property": "plasma frequency and Fermi velocity", "method": {"name": "r²SCAN+rVV10", "program": "The DFT code and BoltzTraP2 26.3.1", "known_error": "In our tests on 28 metals, its plasma frequencies missed the measured ones by 13% in the median and were mostly too high, most of all in the magnets Fe and FeSn, at 1.7 and 2.6 times the measured."}, "notes": ["BoltzTraP2 interpolated the bands from 198 irreducible k-points. The sums over the Fermi surface are at 300 K, without spin–orbit coupling. The plasma frequency is Drude's, unscreened. All electrons are taken to have one mean free path λ, which isn't calculated. Correlations that make electrons heavier are left out."], "values": {"plasma_frequency_eV": 3.6, "rms_fermi_velocity_1e5_m_per_s": 5.89, "resistivity_times_mean_free_path_1e-16_ohm_m2": 23.0, "lowest_plasma_frequency_eV": 1.42, "highest_plasma_frequency_eV": 4.29, "resistivity_times_mean_free_path_along_best_axis_1e-16_ohm_m2": 16.3, "resistivity_times_mean_free_path_along_worst_axis_1e-16_ohm_m2": 125}, "structure": {"cell": {"a": 3.542, "c": 16.819}, "sites": [["Hf", "2a", 0, 0, 0], ["Hf", "4e", 0, 0, 0.393], ["Se", "4e", 0, 0, 0.1692]], "relaxed_in": "r²SCAN+rVV10", "starting_structure": "a calculated one from the Alexandria database"}, "ground_state": {"method": "r²SCAN+rVV10", "program": "dft", "energy_above_hull_meV_per_atom": 39, "magnetic_order": "none"}, "notes_on_the_results": {"notes": ["The plasma frequency is 4.29 eV in the ab plane and 1.42 along c, with a root mean square of 3.60.", "The resistivity times λ is 16.3 × 10⁻¹⁶ Ω m² in the ab plane and 125 along c, with a harmonic mean of 23.0."]}, "run_times": {"this_property": ["r²SCAN+rVV10 single point with band energies, 3 runs (5 atoms, 512 k-points): from 16 s (bands at 198 k-points) to 25 s (bands at 72 k-points) on 4 vCPUs, summing to 61 s.", "BoltzTraP2, band interpolation and Boltzmann transport, 2 runs (5 atoms, 3 bands): 4 s (72 irreducible k-points) and 4 s (198 irreducible k-points) on 4 vCPUs (Intel Xeon).", "Together these used 4.6 vCPU-minutes."]}}